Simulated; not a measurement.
{"formula": "Pt2Te", "space_group": "P6_3/mmc", "property": "orbital make-up of the electronic states", "method": {"name": "r²SCAN, with Löwdin's projections of the states", "program": "our DFT code", "known_error": "In our tests on 61 crystals, our DFT code and VASP agreed within 0.05 eV on a centre and 1 point on a share nine times in ten, but another choice of orbitals often changes a share by 10 to 60% of itself, and typically moves a centre by 0.1 eV, or by 0.3 for an early metal's d and 0.7 for a metal's p."}, "notes": ["Our DFT code projects the states on free atoms' orbitals, made orthogonal by Löwdin's method, and our own script averages over energy, so counts and shares are approximate.", "A shell's centre is the mean energy of the middle 80% of its filled states, over all its element's atoms, and its marks are the means around their 10% and 90% points. Its count includes its share of the bonds, so a formally empty shell has one too.", "Energies are from the Fermi level, and states are counted down to −12 eV, or −17 for Te 5s and Te 5p. A shell may have gaps between its marks, so its centre is a mean and needn't be a level. Weight in a distant band can pull a mark far out, and the centre too.", "Densities of states are of both spins, and are converged to about 5%, except beside narrow peaks and in dips. Those at the Fermi level are averaged over about 0.1 eV, so beside a steep edge they take in its tail.", "The rest of the states lies in shells that aren't named, such as most elements' outer s, or in no orbital, as between the atoms. Most metals' empty p shells aren't projected on, so their neighbours' counts and shares take in part of that weight.", "These states are calculated without spin–orbit coupling, which would split Pt 5d and Te 5p."], "structure": {"cell": {"a": 3.91, "c": 8.866}, "sites": [["Pt", "4f", "1/3", "2/3", 0.0841], ["Te", "2b", 0, 0, 0.25]], "relaxed_in": "r²SCAN", "starting_structure": "a calculated one from the Alexandria database"}, "values": {"filled_shells": {"Pt 5d": {"electrons_per_atom": 9.0, "centre_eV": -3.26, "lower_mark_eV": -5.6, "upper_mark_eV": -1.3}, "Te 5s": {"electrons_per_atom": 1.8, "centre_eV": -12.51, "lower_mark_eV": -13.6, "upper_mark_eV": -4.9}, "Te 5p": {"electrons_per_atom": 3.9, "centre_eV": -4.92, "lower_mark_eV": -7.3, "upper_mark_eV": -1.0}}, "states_at_the_fermi_level_per_eV_per_atom": 0.5, "mean_states_per_eV_per_atom_in_ranges_from_the_fermi_level": {"−1.5 to 0 eV": 0.7, "−0.3 to 0 eV": 0.39, "0 to 0.3 eV": 0.46, "0 to 1.5 eV": 0.36}, "shares_at_the_fermi_level_percent": {"Pt 5d": 50, "Te 5p": 27, "Te 5s": 5, "the rest": 18}, "states_at_the_fermi_level_per_eV_per_atom_of_its_element": {"Pt 5d": 0.37, "Te 5s": 0.07, "Te 5p": 0.39}}, "ground_state": {"method": "r²SCAN", "program": "our DFT code", "energy_above_hull_meV_per_atom": 65, "magnetic_order": "none"}, "notes_on_the_results": {"notes": ["Within 1.5 eV of the Fermi level the density of states, per eV and atom and averaged over about 0.1 eV, is highest (1.31) at −1.10 eV. Within 1.5 eV of the Fermi level it is lowest (0.25) at +1.20 eV."]}, "run_times": {"this_property": ["Our DFT code, r²SCAN single point with density of states (6 atoms, 484 k-points, 2,888-point k-mesh for the density of states): 31 s on 4 vCPUs (AMD EPYC)."]}}